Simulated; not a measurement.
{"formula": "HgAsP", "space_group": "P3m1", "property": "Seebeck coefficient against doping and temperature", "of": {"carriers": "electrons"}, "method": {"name": "Boltzmann equation at a constant relaxation time, on r²SCAN's bands with spin–orbit coupling and without rVV10", "program": "The DFT code and BoltzTraP2 26.3.1", "known_error": "In our tests on 18 doped crystals with gaps under 1 eV in r²SCAN, it missed 76 measured coefficients by 24 μV/K in the median, and nine in ten by under 100."}, "notes": ["BoltzTraP2 interpolated the bands from 520 k-points that symmetry leaves distinct, and misses further points near the edges by about 1 meV.", "The undoped values hang on the gap, and the coefficient above all on the assumption that electrons and holes have the same relaxation time. At 300 K they hold only for a perfect crystal, since a real one's defects can outnumber so few carriers.", "Each mass is that of one parabolic band with as many electrons and the same conductivity or Seebeck coefficient. Those are of the electrons alone, and count the undoped crystal's own among them.", "The values without an axis are for grains of all orientations side by side.", "While one sign of carrier conducts, the coefficient depends on how the relaxation time changes with energy, and not on its length. The second set of values has scattering in proportion to the density of states, which in doped crystals missed measurements by more, nearly always falling short, and sometimes had the wrong sign.", "Doping only moves the Fermi level in the static crystal's bands, which is crude at 10²¹ per cm³. Phonon drag and polarons are left out, and whether the crystal can be so doped or so heated isn't calculated.", "The remaining notes are on the crystal's structure and ground state.", "Without spin–orbit coupling, a narrow gap in r²SCAN+rVV10 of a compound of Sb, Te, Hg or Tl can be too wide as well as too narrow."], "caution": "Some of these results are doubtful; see the notes after them.", "values": {"net_doping_per_cm3": [1e+18, 1e+19, 1e+20, 1e+21], "seebeck_coefficient_microvolt_per_K": {"300 K": [-424, -233, -94, -36], "600 K": [-334, -338, -174, -70], "900 K": [-152, -276, -232, -100]}, "seebeck_coefficient_with_scattering_by_density_of_states_microvolt_per_K": {"300 K": [-367, -179, -34, -5], "600 K": [-369, -260, -92, -17], "900 K": [-217, -250, -140, -33]}, "seebeck_coefficient_by_axis_microvolt_per_K": {"a": {"300 K": [-423, -232, -92, -35], "600 K": [-480, -338, -170, -68], "900 K": [-372, -365, -228, -97]}, "c": {"300 K": [-429, -238, -107, -41], "600 K": [39, -339, -192, -78], "900 K": [175, -41, -244, -110]}}, "conductivity_over_relaxation_time_1e18_per_ohm_m_s": {"300 K": [0.17, 1.7, 16, 120], "600 K": [0.29, 1.6, 15, 120], "900 K": [1.7, 2.3, 14, 120]}, "conductivity_over_relaxation_time_by_axis_1e18_per_ohm_m_s": {"a": {"300 K": [0.22, 2.2, 20, 140], "600 K": [0.31, 2.0, 19, 140], "900 K": [1.5, 2.5, 17, 130]}, "c": {"300 K": [0.083, 0.83, 8.4, 86], "600 K": [0.24, 0.86, 8.5, 84], "900 K": [2.0, 1.9, 8.6, 81]}}, "undoped_seebeck_coefficient_microvolt_per_K": {"300 K": -257, "600 K": -163, "900 K": -129}, "undoped_seebeck_coefficient_with_scattering_by_density_of_states_microvolt_per_K": {"300 K": -674, "600 K": -329, "900 K": -207}, "undoped_seebeck_coefficient_by_axis_microvolt_per_K": {"a": {"300 K": -841, "600 K": -490, "900 K": -369}, "c": {"300 K": 540, "600 K": 291, "900 K": 197}}, "undoped_conductivity_over_relaxation_time_1e18_per_ohm_m_s": {"300 K": 0.001, "600 K": 0.21, "900 K": 1.6}, "undoped_conductivity_over_relaxation_time_by_axis_1e18_per_ohm_m_s": {"a": {"300 K": 0.00089, "600 K": 0.19, "900 K": 1.4}, "c": {"300 K": 0.0013, "600 K": 0.27, "900 K": 2.1}}, "undoped_carriers_of_each_sign_per_cm3": {"300 K": 3900000000000000.0, "600 K": 8.8e+17, "900 K": 7.2e+18}, "fermi_level_above_the_conduction_band_bottom_eV": {"300 K": [-0.06, 0.01, 0.12, 0.38], "600 K": [-0.16, -0.06, 0.09, 0.37], "900 K": [-0.18, -0.13, 0.04, 0.35]}, "conductivity_mass_in_electron_masses": {"300 K": [0.16, 0.16, 0.17, 0.23], "600 K": [0.17, 0.17, 0.18, 0.23], "900 K": [0.19, 0.19, 0.2, 0.24]}, "seebeck_mass_in_electron_masses": {"300 K": [0.58, 0.59, 0.72, 1.2], "600 K": [0.71, 0.72, 0.82, 1.2], "900 K": [0.85, 0.86, 0.92, 1.2]}, "highest_power_factor_over_relaxation_time_1e10_W_per_m_K2_s": {"300 K": 17, "600 K": 60, "900 K": 120}, "doping_at_that_power_factor_per_cm3": {"300 K": 3e+20, "600 K": 8e+20, "900 K": 8e+20}, "seebeck_coefficient_at_that_power_factor_microvolt_per_K": {"300 K": -64, "600 K": -76, "900 K": -110}, "with_a_coefficient_of_at_least_100_microvolt_per_K": {"highest_power_factor_over_relaxation_time_1e10_W_per_m_K2_s": {"300 K": 14, "600 K": 59}, "doping_at_that_power_factor_per_cm3": {"300 K": 8e+19, "600 K": 4e+20}, "seebeck_coefficient_at_that_power_factor_microvolt_per_K": {"300 K": -101, "600 K": -100}}, "gap_of_these_bands_eV": 0.46}, "structure": {"cell": {"a": 3.414, "c": 7.417}, "sites": [["Hg", "1a", 0, 0, 0], ["As", "1b", "1/3", "2/3", 0.4239], ["P", "1c", "2/3", "1/3", 0.6001]], "relaxed_in": "r²SCAN+rVV10", "starting_structure": "a calculated one from the Alexandria database"}, "ground_state": {"method": "r²SCAN+rVV10", "program": "dft", "energy_above_hull_meV_per_atom": 66, "magnetic_order": "none"}, "notes_on_the_results": {"notes": ["The undoped crystal's own electrons and holes change the coefficient by 10 μV/K or more up to 10¹⁸ per cm³ at 600 K and up to 10¹⁹ at 900 K, and the second set's often at heavier doping and lower temperature too. Those values hang on the gap, and on giving electrons and holes the same relaxation time. r²SCAN usually makes a gap too narrow. HSE06 gives these bands a gap of 0.61 eV.", "The bands have a gap of 0.46 eV, against a gap of 0.56 eV without spin–orbit coupling.", "Within 0.3 eV of their bottom, the conduction bands have minima at M (3 valleys), at a point near k = (0, 0.33, 0.38) (6 valleys, in one spin–orbit branch, 0.12 eV higher) and at a point near k = (0, 0.33, 0.37) (6 valleys, in one spin–orbit branch, 0.15 eV higher). Here k is in the reciprocal axes of the conventional cell. Valleys with a barrier of under 15 meV between them count as one. Where the coupling parts the spins, a valley that is named for a point may lie beside it.", "The highest power factor is sought among the dopings of 10¹⁷ to 10²¹ per cm³ that give the coefficient the carriers' own sign, and leave the Fermi level within 0.5 eV of the gap. At 300 and 600 K its coefficient is under 100 μV/K in size, so the carriers' own conduction of heat would leave a poor thermoelectric."]}, "run_times": {"this_property": ["r²SCAN single point, 2 runs (3 atoms): 5 s (144 k-points) and 7 s (605 k-points) on 4 vCPUs (AMD EPYC).", "r²SCAN single point with band energies, 2 runs (3 atoms, 405 k-points): 7 s (bands at 45 k-points) and 18 s (bands at 213 k-points) on 4 vCPUs (AMD EPYC).", "r²SCAN+SOC single point with band energies (3 atoms, 243 k-points, bands at 68 k-points): 10 s on 4 vCPUs (AMD EPYC).", "r²SCAN+SOC single point with band energies, 2 runs (3 atoms, 243 k-points): 7 s (bands at 228 k-points) and 9 s (bands at 264 k-points) on 16 vCPUs (AMD EPYC).", "BoltzTraP2, band interpolation and Boltzmann transport (3 atoms, 10 bands, 520 irreducible k-points): 13 s on 4 vCPUs (Intel Xeon).", "BoltzTraP2, band interpolation and search for valleys (3 atoms, 10 bands, 520 irreducible k-points): 7 s on 4 vCPUs (Intel Xeon).", "Together these used 8.7 vCPU-minutes."]}}